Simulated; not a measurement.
{"formula": "LiMnOTe", "space_group": "Pmma", "property": "magnetic ground state among collinear orders", "method": {"name": "r²SCAN", "program": "dft", "known_error": "On metals of V to Ni other than oxides and halides in our tests, it told rightly whether a magnet has a net moment or is an antiferromagnet in 82 of 96, made strong magnets' net moments 14% too large on average, and gave moments to 13 of 22 that have no magnetic order. Its competing phases and elements may have used any of our builds. Put on one zero, their energies agreed within 0.13 meV per atom in nine of ten, but about one magnetic run in fifty ended in another state."}, "notes": ["The moments are spins alone, and a site's is that within a sphere whose radius is about 0.4 of its atom's shortest bond.", "The values with spin–orbit coupling rest on a further run, with no atom moved and the spins started along c. All the others leave it out.", "Plain r²SCAN's moments in the antiferromagnetic metals that we tested were about right where the measured ones are large, but 1 to 2 μB too high where those are about 2 μB or less. Plain r²SCAN also gives moments, small or large, to many metals that have no magnetic order."], "caution": "Some of these results are doubtful; see the notes after them.", "structure": {"cell": {"a": 5.92, "b": 3.657, "c": 6.53}, "sites": [["Li", "2e", 0.25, 0, 0.2988], ["Mn", "2b", 0, 0.5, 0], ["O", "2f", 0.25, 0.5, 0.1795], ["Te", "2e", 0.25, 0, 0.7497]], "relaxed_in": "r²SCAN", "starting_structure": "a calculated one from the Open Quantum Materials Database"}, "values": {"magnetic_order": "antiferromagnetic", "kind_of_order_is_decided_in_this_method": true, "net_moment_μB_per_formula_unit": 0.0, "site_moments_μB": {"Mn": [3.17, -3.17]}, "with_spin_orbit": {"sizes_of_spin_moments_μB": {"Mn": 3.16}}, "without_it_on_the_same_k_points": {"sizes_of_spin_moments_μB": {"Mn": 3.15}}, "list_of_orders": [{"order": "the ground state's order (spins opposed in all of the Mn–Mn pairs at 3.00 Å, none at 3.68 Å and none at 6.52 Å)", "energy_meV_per_magnetic_atom": -26}, {"order": "spins opposed in all of the Mn–Mn pairs at 3.00 Å, none at 3.68 Å and half at 6.52 Å", "energy_meV_per_magnetic_atom": -22}, {"order": "spins opposed in all of the Mn–Mn pairs at 3.00 Å, none at 3.68 Å and all at 6.52 Å", "energy_meV_per_magnetic_atom": -21}, {"order": "spins opposed in half of the Mn–Mn pairs at 3.00 Å, none at 3.68 Å and all at 6.52 Å", "energy_meV_per_magnetic_atom": -1.3}, {"order": "parallel spins", "energy_meV_per_magnetic_atom": 0}]}, "ground_state": {"method": "r²SCAN", "program": "dft", "energy_above_hull_meV_per_atom": 79}, "notes_on_the_results": {"notes": ["By their coarse meshes of k-points, the list's energies can be several meV off.", "Spins are opposed in all of the Mn–Mn pairs at 2.96 Å and in none at 3.66 Å. The spins form alternating (100) layers, 3.0 Å apart.", "This is the lowest state found from 18 collinear starts. The list's distances and energies, per Mn, are from rougher runs with fewer k-points, on the structure relaxed from parallel spins. With the two compared states relaxed and with the full k-points, this state lies 36 meV per Mn below parallel spins. The list leaves out further states, from +1.8 up."]}}